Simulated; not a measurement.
{"formula": "LiC5H3O2N4·2H2O", "space_group": "P1", "property": "band gap", "method": {"name": "HSE06, without phonons or spin–orbit coupling, but for the values that name the coupling", "program": "dft"}, "notes": ["Coordinates of k are in the reciprocal axes of the conventional cell."], "values": {"band_gap_eV": 4.29, "gap_type": "indirect", "valence_top_at": "zone-boundary point k = (0.5, 0, 0)", "conduction_bottom_at": "zone-boundary point k = (0, 0.5, 0)", "least_direct_gap_eV": 4.46, "least_direct_gap_at": "zone-boundary point k = (0, 0.5, −0.5)", "band_gap_with_spin_orbit_eV": 4.29}, "structure": {"cell": {"a": 4.434, "b": 5.44, "c": 8.351, "alpha": 105.48, "beta": 103.2, "gamma": 94.7}, "sites": [["Li", "1a", -0.0038, 0.0018, 0.0005], ["C", "1a", 0.1162, 0.6483, 0.5011], ["C", "1a", 0.2314, 0.6192, 0.7643], ["C", "1a", 0.7942, 0.9838, 0.5326], ["C", "1a", 0.93, 0.7681, 0.264], ["C", "1a", 0.9769, 0.822, 0.6062], ["O", "1a", 0.3772, 0.2153, 0.166], ["O", "1a", 0.6456, 0.1468, 0.6044], ["O", "1a", 0.7402, 0.2554, 0.9455], ["O", "1a", 0.8858, 0.7556, 0.1067], ["N", "1a", 0.0528, 0.8007, 0.7713], ["N", "1a", 0.1019, 0.6138, 0.3342], ["N", "1a", 0.2767, 0.5209, 0.6047], ["N", "1a", 0.7877, 0.9469, 0.3617], ["H", "1a", 0.3025, 0.3752, 0.2219], ["H", "1a", 0.3364, 0.5517, 0.8715], ["H", "1a", 0.4111, 0.3791, 0.5733], ["H", "1a", 0.4986, 0.2528, 0.0886], ["H", "1a", 0.6471, 0.0503, 0.2973], ["H", "1a", 0.6917, 0.2129, 0.8187], ["H", "1a", 0.8249, 0.4414, 0.993]], "relaxed_in": "r²SCAN+rVV10", "starting_structure": "a measured one from the Crystallography Open Database"}, "ground_state": {"method": "r²SCAN+rVV10", "program": "dft", "energy_above_hull_meV_per_atom": 81, "band_gap_eV": 3.5, "magnetic_order": "none"}, "notes_on_the_results": {"notes": ["Spin–orbit coupling doesn't change the gap in r²SCAN on this structure, and so is taken not to change HSE06's.", "The remaining notes are on the crystal's structure and ground state.", "Its volume ends 5% smaller than in the measured structure from which it began. The calculation leaves out thermal and zero-point expansion."], "on_the_method": {"known_error": "In our tests on crystals other than halides to which it gave 4 to 6 eV, HSE06 missed 14 measured band gaps by 0.4 eV on average, nearly always too narrow, and 28 edges of absorption by as much, either way."}}, "run_times": {"this_property": ["HSE06 single point with band energies (21 atoms, 36 k-points, bands at 5 k-points): 21 s on 16 vCPUs (AMD EPYC).", "r²SCAN single point (21 atoms, 60 k-points): 13 s on 4 vCPUs (AMD EPYC).", "r²SCAN single point (21 atoms, 216 k-points): 14 s on 16 vCPUs (AMD EPYC).", "r²SCAN single point with band energies, 2 runs (21 atoms, 60 k-points): 7 s (bands at 36 k-points) and 14 s (bands at 196 k-points) on 16 vCPUs (AMD EPYC).", "r²SCAN+SOC single point with band energies (21 atoms, 60 k-points, with a search for the band edges over many further k-points): 33 s on 16 vCPUs (AMD EPYC).", "Together these used 25 vCPU-minutes.", "Of these, the runs added for a study of the band edges with spin–orbit coupling (methods run: r²SCAN, r²SCAN+SOC) used 19 vCPU-minutes.", "A calculation may also rest on runs that weren't added for it."]}}